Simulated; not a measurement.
{"formula": "BaSi2O5", "space_group": "Pnma", "property": "the electronic and static permittivities, Born charges and optical vibrations at Γ", "method": {"name": "the dielectric response, starting from the crystal as relaxed in revPBE", "program": "our DFT code", "run_in": "revPBE", "as_run": ["Our DFT code calculated the response to a field and the vibrations at Γ by perturbation theory in revPBE, for the relaxed crystal."], "by_quantity": ["birefringence: revPBE, of the electrons alone, at long wavelengths; in size", "refractive index: revPBE, of the electrons alone, at long wavelengths"], "in_general": "Perturbation theory gives the electronic permittivity and, except in most magnets, the Born charges. Where it can't take the ground state's functional, another stands in. Harmonic vibrations give the ions' part. Against measurements, r²SCAN's electronic permittivity was typically 5% off (HSE06's 2%), at worst 31% high or 66% low, and the top frequency 3%. Across 120 crystals, r²SCAN's static permittivity was typically 4% off below 20, and 21% above. Our DFT code gives the electrons' response and force constants. A repeat uses VASP. Our own scripts take slopes where runs give only forces or Berry phases, impose symmetry and sum rules, find the modes, and apply Gonze and Lee's formulas."}, "notes": ["Our DFT code calculated the response to a field and the vibrations at Γ by perturbation theory in revPBE, for the relaxed crystal."], "values": {"electronic_permittivity": 2.68, "static_permittivity": 9.6, "refractive_index": 1.637, "birefringence": 0.029, "lowest_optical_vibration_at_Γ_in_cm⁻¹": 40, "highest_vibration_at_Γ_without_the_longitudinal_shift_in_cm⁻¹": 1109, "highest_vibration_at_Γ_with_the_longitudinal_shift_in_cm⁻¹": 1109}, "structure": {"cell": {"a": 13.8, "b": 7.858, "c": 4.767}, "sites": [["Ba", "4c", 0.0442, 0.25, 0.2067], ["Si", "8d", 0.1843, 0.5482, 0.6537], ["O", "4c", 0.3362, 0.25, 0.0693], ["O", "8d", 0.0871, 0.0357, 0.7715], ["O", "8d", 0.2187, 0.0491, 0.3604]], "relaxed_in": "revPBE", "starting_structure": "a measured one from the Crystallography Open Database"}, "notes_on_the_results": {"notes": ["Electronic permittivity ε∞, with the ions held: 2.71 along a, 2.70 along b and 2.62 along c, with a mean of 2.68. Well below the gap and above the vibrations, the mean gives a refractive index of 1.637, and the birefringence is 0.029.", "Born charges in e, as means over directions: Ba +2.65, Si +3.10, O1 −1.80 (principal values −3.06, −1.32 and −1.04), O2 −1.74 (principal values −2.16, −1.65 and −1.40), O3 −1.78 (principal values −2.87, −1.49 and −1.00).", "Static permittivity, with the ions free and the cell held: 7.62 along a, 11.1 along b and 10.2 along c, with a mean of 9.65. Of the 6.97 that the ions add to the mean, 2.10 comes from the vibration at 85 cm⁻¹ (kinetic energy 49% Ba, 31% O and 20% Si), 1.79 from that at 75 cm⁻¹ (51% Ba, 30% O and 19% Si) and 0.85 from that at 110 cm⁻¹ (56% O, 34% Ba and 11% Si). The polar vibrations' mean frequency, weighted by what each adds and taken over inverse squares, is 98 cm⁻¹.", "Optical vibrations at Γ, without the longitudinal shift, run from 40 to 1109 cm⁻¹, and number 93. The lowest one's kinetic energy is 55% O, 25% Ba and 21% Si, and the highest one's 61% O and 39% Si. With the field that a long polar wave brings, the highest frequency in any direction is 1109 cm⁻¹."]}, "run_times": {"this_calculation": ["Our DFT code, revPBE DFPT Γ-point phonons, permittivity and Born charges with their ground state (32 atoms, 24 k-points, further k-points of its own for the field's response): 1.9 min on 16 vCPUs (AMD EPYC)."]}}